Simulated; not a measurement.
{"formula": "Mn7CrO16", "space_group": "P2/m", "property": "effective masses", "method": {"name": "r²SCAN+U without spin–orbit coupling or phonons, as the bare bands' conductivity masses, averaged over each edge's carriers at 300 K", "program": "The DFT code and BoltzTraP2 26.3.1"}, "notes": ["A carrier's mass is the harmonic mean over directions.", "The distance to the next band is the least at one k-point, among the states within 0.1 eV of the edge.", "A density-of-states mass is that of one band with both spins which would hold as many carriers.", "The moments are held in their order, which a real crystal may have lost at 300 K. Another order, even of nearly the same energy, can halve or double a heavy mass.", "The calculated cell is nearly 2 copies of a smaller one. That folds the bands, so the next band can be the same one, brought from another wavevector.", "These masses can depend strongly on the U, and with the same U two codes differed by a quarter in one of our tests. Real carriers in such a crystal may hop as small polarons, which are left out.", "The remaining notes are on the crystal's structure and ground state.", "In our tests on oxides, the gap in r²SCAN with a U missed measured ones by 0.5 eV on average, and was about as often too wide as too narrow.", "r²SCAN+U can choose the wrong magnetic order, or give one to a crystal that really has none."], "caution": "Some of these results are doubtful; see the notes after them.", "structure": {"cell": {"a": 5.719, "b": 5.713, "c": 8.088, "beta": 90.11}, "sites": [["Mn", "1a", 0, 0, 0], ["Mn", "1d", 0.5, 0, 0], ["Mn", "1f", 0, 0.5, 0.5], ["Mn", "4o", 0.2496, 0.2496, 0.7507], ["Cr", "1h", 0.5, 0.5, 0.5], ["O", "2m", 0.0283, 0, 0.765], ["O", "2m", 0.47, 0, 0.7651], ["O", "2n", 0.0289, 0.5, 0.7353], ["O", "2n", 0.4683, 0.5, 0.7365], ["O", "4o", 0.2488, 0.2794, 0.5161], ["O", "4o", 0.2499, 0.2207, 0.9859]], "relaxed_in": "r²SCAN+U (U = 1.7 eV on Mn and 1 eV on Cr)", "starting_structure": "a calculated one from the Materials Project"}, "values": {"electron_mass_mₑ": 8.2, "electron_masses_by_direction_mₑ": {"at 5° from the normal to the bc plane": 4.5, "at 5° from c": 9.9, "along b": 22}, "electron_density_of_states_mass_mₑ": 5.5, "effective_density_of_conduction_states_at_300_K_per_cm3": 3.2e+20, "distance_to_the_next_conduction_band_of_its_spin_eV": 1.2, "distance_to_the_conduction_bottom_of_the_other_spin_eV": 1.17, "hole_mass_mₑ": 6.1, "hole_masses_by_direction_mₑ": {"at 5° from a": 2.9, "along b": 10, "at 5° from the normal to the ab plane": 23}, "hole_density_of_states_mass_mₑ": 5.7, "effective_density_of_valence_states_at_300_K_per_cm3": 3.4e+20, "distance_to_the_next_valence_band_of_its_spin_eV": 0.0, "distance_to_the_valence_top_of_the_other_spin_eV": 0.68}, "ground_state": {"method": "r²SCAN+U", "program": "dft", "energy_above_hull_meV_per_atom": 93, "magnetic_order": "ferromagnetic"}, "notes_on_the_results": {"notes": ["The gap of these bands, 0.71 eV, is well under HSE06's, 2.20, but HSE06 can overstate the gaps of such compounds, so either may be the nearer."], "on_the_method": {"known_error": "We have no test on magnets or on bands as narrow as its electrons' and holes', whose masses depend strongly on the functional and the U, and whose real carriers often hop as small polarons."}}, "run_times": {"this_property": ["r²SCAN+U single point with band energies, 5 runs (24 atoms, 160 k-points, spin-polarised): from 33 s (bands at 63 k-points) to 78 s (bands at 320 k-points) on 16 vCPUs (AMD EPYC), summing to 5.3 min.", "BoltzTraP2, band interpolation and Boltzmann transport (24 atoms, 5 bands, 544 irreducible k-points): 6 s on 4 vCPUs (AMD EPYC).", "Together these used 85 vCPU-minutes."]}}